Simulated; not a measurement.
{"formula": "Ca11Au4Sn9", "space_group": "Cmmm", "property": "Bader charges", "method": {"name": "r²SCAN, with Bader's analysis of the density", "program": "our DFT code", "known_error": "In our tests on over 100 crystals, our DFT code's and VASP's mean charges of an element differed by 0.01 e in the median, and by about 0.3 e at most, in perchlorates, where our DFT code's match a calculation with all the electrons."}, "notes": ["Sites are numbered by element in the order of the structure's list, and are given only where an element's atoms differ by 0.05 e or more.", "A Bader charge is not an oxidation state: in a salt it's usually smaller, and in an alloy it also counts how the atoms share the space.", "Our own script averages the atoms' charges, and gives any maximum of the density on a bond between two like atoms of a non-metal or metalloid to those atoms.", "Electrons between the atoms, as in an electride, count as an atom's unless the density has a maximum there.", "The values leave out spin–orbit coupling."], "values": {"mean_charges_e": {"Ca": 1.35, "Au": -1.39, "Sn": -1.04}, "charges_of_unlike_sites_e": {"Ca1": 1.32, "Ca2": 1.39, "Ca3": 1.33, "Ca4": 1.39, "Ca5": 1.33, "Sn1": -0.55, "Sn2": -1.11, "Sn3": -1.08}, "mean_basin_volumes_Å3": {"Ca": 14.7, "Au": 31.1, "Sn": 38.4}}, "structure": {"cell": {"a": 14.692, "b": 22.043, "c": 3.904}, "sites": [["Ca", "2a", 0, 0, 0], ["Ca", "4g", 0.3091, 0, 0], ["Ca", "4i", 0, 0.1596, 0], ["Ca", "4i", 0, 0.3716, 0], ["Ca", "8p", 0.2386, 0.1724, 0], ["Au", "8q", 0.1525, 0.3981, 0.5], ["Sn", "2c", 0.5, 0, 0.5], ["Sn", "8q", 0.1036, 0.2634, 0.5], ["Sn", "8q", 0.1473, 0.0694, 0.5]], "relaxed_in": "r²SCAN", "starting_structure": "a calculated one from the Alexandria database"}, "ground_state": {"method": "r²SCAN", "program": "our DFT code", "energy_above_hull_meV_per_atom": 52, "magnetic_order": "none"}, "run_times": {"this_property": ["Our DFT code, r²SCAN single point with Bader charges (24 atoms, 168 k-points): 41 s on 16 vCPUs (Intel Xeon)."]}}